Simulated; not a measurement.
{"formula": "Ba2CaFeV2F14", "space_group": "C2/c", "property": "electric field gradients and quadrupole couplings", "method": {"name": "r²SCAN+U (U = 2.5 eV on Fe and 1 eV on V)", "program": "dft", "known_error": "In our tests on 74 crystals, none a known magnet or with a U, 83 quadrupole couplings lay typically 10% from the measured ones, but small ones can be far off, and in four salts with nearly degenerate d orbitals Fe's Mössbauer splittings were mostly 1.6 to 3 times too large."}, "notes": ["The gradients are for atoms at rest. Vzz is the tensor's principal value of largest size. A coupling is the size of eQVzz/h, for the isotope's tabulated quadrupole moment Q (Stone, IAEA, INDC(NDS)-0833, 2021). A site's number counts its element's sites in the structure's order.", "The gradients are those of the magnetic state, whose order, uneven filling of the orbitals or slight distortion can give a site a gradient or an asymmetry that the structure's symmetry forbids. Where it makes a site's atoms differ, the largest is given. An NQR line leaves out the hyperfine field of that order, which would split it.", "The remaining notes are on the crystal's structure and ground state.", "In our tests on five chlorides and bromides, the gap in r²SCAN with a U was up to 1.5 eV too narrow. We have tested no fluoride, whose gap may be several eV too narrow.", "r²SCAN+U can choose the wrong magnetic order, or give one to a crystal that really has none."], "caution": "Some of these results are doubtful; see the notes after them.", "structure": {"cell": {"a": 13.733, "b": 5.376, "c": 14.917, "beta": 91.46}, "sites": [["Ba", "8f", 0.1912, 0.4517, 0.1213], ["Ca", "4e", 0, 0.943, 0.25], ["Fe", "4a", 0, 0, 0], ["V", "8f", 0.1204, 0.4998, 0.3761], ["F", "8f", 0.0104, 0.4101, 0.6577], ["F", "8f", 0.0546, 0.0851, 0.1191], ["F", "8f", 0.0851, 0.3212, 0.4837], ["F", "8f", 0.1255, 0.2169, 0.2949], ["F", "8f", 0.1293, 0.2007, 0.9525], ["F", "8f", 0.1607, 0.2862, 0.7764], ["F", "8f", 0.2471, 0.0594, 0.5898]], "relaxed_in": "r²SCAN+U (U = 2.5 eV on Fe and 1 eV on V)", "starting_structure": "a calculated one from the Materials Project"}, "values": {"sites": {"Ba": {"Vzz_1e21_V_per_m2": 5.31, "asymmetry": 0.54, "isotope": "137Ba", "quadrupole_coupling_size_MHz": 30.3, "highest_NQR_line_MHz": 15.9}, "Ca": {"Vzz_1e21_V_per_m2": -2.68, "asymmetry": 1.0, "isotope": "43Ca", "quadrupole_coupling_size_MHz": 2.65, "highest_NQR_line_MHz": 0.506}, "Fe": {"Vzz_1e21_V_per_m2": 13.7, "asymmetry": 0.41}, "V": {"Vzz_1e21_V_per_m2": 7.71, "asymmetry": 0.57, "Vzz_axis": "at 56° to its shortest bond (to F)", "isotope": "51V", "quadrupole_coupling_size_MHz": 9.69, "highest_NQR_line_MHz": 2.01}, "F1": {"Vzz_1e21_V_per_m2": 5.37, "asymmetry": 0.47}, "F2": {"Vzz_1e21_V_per_m2": 5.0, "asymmetry": 0.7}, "F3": {"Vzz_1e21_V_per_m2": 6.51, "asymmetry": 0.53}, "F4": {"Vzz_1e21_V_per_m2": 5.02, "asymmetry": 0.44}, "F5": {"Vzz_1e21_V_per_m2": 5.04, "asymmetry": 0.66}, "F6": {"Vzz_1e21_V_per_m2": 4.79, "asymmetry": 0.46}, "F7": {"Vzz_1e21_V_per_m2": 4.34, "asymmetry": 0.32}}}, "ground_state": {"method": "r²SCAN+U", "program": "dft", "energy_above_hull_meV_per_atom": 0, "magnetic_order": "ferrimagnetic"}, "notes_on_the_results": {"notes": ["By Löwdin's projections, V's d orbitals hold 3.10 electrons, and dxy + dx²−y² − (dxz + dyz)/2 − dz² is +0.51, with z along the axis of Vzz. These counts move charge from anions to cations, so they compare only between sites with like neighbours, and to about 0.03 electron. A positive imbalance makes Vzz more positive, but uneven p orbitals, which aren't counted, often outweigh it.", "Where the asymmetry is near 1, Vzz's sign and axis say little.", "The remaining notes are on the crystal's structure and ground state.", "The electrons with a U may settle in several states, and this is the lowest that a search found in this cell."]}, "run_times": {"this_property": ["r²SCAN+U single point with electric field gradients (40 atoms, 80 k-points, spin-polarised): 88 s on 16 vCPUs (AMD EPYC).", "r²SCAN+U single point (40 atoms, 80 k-points, spin-polarised): 3.4 min on 16 vCPUs (Intel Xeon).", "Together these used 77 vCPU-minutes."]}}